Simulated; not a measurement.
{"formula": "LiLa2MoO6", "space_group": "P2_1/c", "property": "lattice thermal conductivity", "of": {"temperature_K": 600}, "method": {"name": "the phonons' Boltzmann equation with three-phonon, four-phonon and isotope scattering but none by spins, and wave-like tunnelling between branches, on forces from r²SCAN+U", "program": "The DFT code, phono3py 4.13 and FourPhonon 1.3, with our own scripts for the force constants", "known_error": "Our test against measurement left out runs that failed such a check."}, "notes": ["Those differ slightly, which adds to the error of any difference between the runs, and can by itself fail a check.", "The forces are those of the ferromagnetic state that was calculated, at 0 K. Heat that the spins carry is left out, and so is their scattering of phonons. That scattering would lower the lattice's part, above all where the spins are disordered. In our test at 300 K, MnF₂, MnO and MnTe, and NiO and Fe₂O₃ with a U, came out at 0.7 to 1.4 times their measured conductivities, but Cr₂O₃ at 3.4 times.", "Wavevectors q are in the reciprocal axes of the conventional cell.", "The remaining notes are on the crystal's structure and ground state.", "The gap in r²SCAN+U may be too narrow, but a U on Mo or W can also open a gap in a crystal that is really a metal.", "r²SCAN+U can choose the wrong magnetic order, or give one to a crystal that really has none.", "A U can give moments to a compound with one d electron that really has none, as it does the metal SrVO₃, and VO₂, whose ions really pair."], "caution": "Some of these results are doubtful; see the notes after them.", "structure": {"cell": {"a": 5.585, "b": 5.666, "c": 9.655, "beta": 124.3}, "sites": [["Li", "2a", 0, 0, 0], ["La", "4e", 0.2359, 0.0512, 0.7445], ["Mo", "2d", 0.5, 0, 0.5], ["O", "4e", 0.1636, 0.1939, 0.4541], ["O", "4e", 0.269, 0.7228, 0.4537], ["O", "4e", 0.3444, 0.0242, 0.2562]], "relaxed_in": "r²SCAN+U (U = 2.7 eV on Mo)", "starting_structure": "a measured one from the Crystallography Open Database"}, "values": {"conductivity_W_per_m_K": null}, "ground_state": {"method": "r²SCAN+U", "program": "dft", "energy_above_hull_meV_per_atom": 0, "magnetic_order": "ferromagnetic"}, "notes_on_the_results": {"notes": ["The conductivity isn't settled, since the fitted force constants miss the cubic forces by 28.7%, where the limit is 25%. That is a failure of the fit, which in a magnet or a metal can come of the electrons changing their state as the atoms move.", "Its phonons' widths are on average 9.9% of their frequencies, where we trust this perturbation theory only up to 8%. The solution itself came to 1.46 W/(m K), as a mean over directions. That and the figures below may be far off, and count as no values. In our tests, crystals that were too anharmonic mostly came out at 0.4 to 0.9 times their measured conductivities, but CuI at 4 times. The force constants were fitted to the forces in 68 randomly displaced supercells, with Born charges found by perturbation theory with PBEsol+U, on the crystal as relaxed in that, with a U of 4.38 eV on Mo.", "By direction, the solution came to 1.50 W/(m K) along a, 1.32 along b and 1.52 along c.", "The heat capacity is 3.10 MJ/(m³ K). In displacements as large as classical thermal motion's, the cubic forces are 24% of the harmonic ones. The strongest bonds set that figure, which says little of a loosely held atom. Over all the modes, most of which carry little heat, the phonons' widths are on average 9.9% of their frequencies. Four-phonon collisions make 8% of the scattering of those that carry the heat.", "Half of the heat is carried by phonons below 56 cm⁻¹, and nine tenths below 396, in a spectrum that reaches 715. Half is carried by free paths of over 6.5 nm, in modes that hold 0.65% of the heat capacity. Half is carried by phonons that are faster than 2.5 km/s, and half by those that live longer than 2.6 ps. These medians follow whichever modes still carry the heat, so more scattering can raise them.", "By frequency, in steps of 100 cm⁻¹ from zero, the shares of the heat are 76, 8, 2, 3, 2 and 6%, with 2% above 600. By branch, counted from the lowest at each wavevector, the first 6 carry 18, 26, 23, 3, 3 and 2%, and the other 54 together 25%.", "These are the 8 modes with the largest shares of the heat on this mesh of 315 wavevectors, each with its number of equivalent wavevectors, its frequency, speed and lifetime, and their joint share: branch 3 at q = (1/9, 0, 0), ×2, 46 cm⁻¹, 5.4 km/s, 5.4 ps, 3.7%; branch 3 at q = (1/9, 0, −1/5), ×2, 41 cm⁻¹, 5.1 km/s, 5.7 ps, 3.4%; branch 2 at q = (0, 1/7, 0), ×2, 30 cm⁻¹, 3.4 km/s, 9.7 ps, 3.1%; branch 3 at q = (1/9, 1/7, −1/5), ×4, 56 cm⁻¹, 4.5 km/s, 3.0 ps, 2.6%; branch 3 at q = (0, 0, 1/5), ×2, 46 cm⁻¹, 5.2 km/s, 4.0 ps, 2.6%; branch 3 at q = (0, 1/7, 1/5), ×4, 62 cm⁻¹, 4.4 km/s, 3.0 ps, 2.5%; branch 3 at q = (1/9, 1/7, 0), ×4, 57 cm⁻¹, 4.3 km/s, 3.0 ps, 2.4%; branch 2 at q = (1/9, 1/7, −1/5), ×4, 36 cm⁻¹, 3.0 km/s, 5.6 ps, 2.2%. The modes nearest Γ also stand for the longer waves that the mesh misses, so their shares, and those of the lowest frequencies, depend on the mesh.", "It would be 5% higher without four-phonon scattering, the same with one isotope of each element, and the same by relaxation times, which treat every collision as resisting the flow. Tunnelling between modes gives 48% of it, or 0.70 W/(m K), which is left out of the shares of the heat above. Our own correction for the longest sound waves, which phono3py's mesh samples poorly, gives 8% of the conductivity. In grains of 100 nm, whose walls scatter every phonon, it is 1.38 W/(m K), or 95% as much. That includes 0.70 W/(m K) of tunnelling, which was calculated again with the walls' scattering added to the modes' widths. Of the heat in those grains, tunnelling aside, half is carried below 57 cm⁻¹ and nine tenths below 451, and the lowest three branches carry 64%. With tunnelling, the conductivity within such a grain is 1.42 W/(m K) along a, 1.27 along b and 1.43 along c. Tunnelling isn't calculated again for the mean values without four-phonon scattering and with one isotope of each element, but is held at 0.70 W/(m K).", "By the fitted force constants, the lowest optical mode at Γ is 74 cm⁻¹, with 70% of its kinetic energy on La, 18% on Mo and 12% on O; and the lowest mode of the waves that double the cell, at q = (1/2, 1/2, 1/2), is 46 cm⁻¹, with 78% of its kinetic energy on La, 11% on O and 11% on Mo. A mode can be low because its atoms are heavy, so these shares needn't show which atom is held most loosely.", "At 600 K its phonons are strongly damped. Heat then also shifts their frequencies, which is left out, and can change the value by a third or more.", "A separate calculation of its harmonic spectrum, by frozen waves, found no imaginary mode at its own wavevectors."]}, "run_times": {"this_property": ["Drawing of randomly displaced supercells: 2 s on 4 vCPUs (Intel Xeon).", "r²SCAN+U single point, 20 runs (spin-polarised): from 36 s (60 atoms, 2×2×2 k-mesh) to 4.0 min (100 atoms, 2×2×2 k-mesh) on 16 vCPUs, summing to 46 min.", "r²SCAN+U single point, 46 runs (spin-polarised): from 84 s (60 atoms, 2×2×2 k-mesh) to 11 min (100 atoms, 4 k-points) on 4 vCPUs, summing to 3.3 h.", "r²SCAN+U single point, 6 runs (100 atoms, spin-polarised): from 5 s (4 k-points) to 13 s (6 k-points) on one H100 GPU, summing to 41 s.", "r²SCAN+U single point, 2 runs (100 atoms, 6 k-points, spin-polarised): 3.3 to 7.8 min each on 16 vCPUs (AMD EPYC).", "PBEsol+U single point, 5 runs (20 atoms, spin-polarised): from 10 s (24 k-points, light settings) to 51 s (150 k-points) on 4 vCPUs, summing to 1.8 min.", "PBEsol+U search for the lowest filling of the orbitals, 2 runs (20 atoms, 12 k-points, spin-polarised, light settings): 11 s to 3.0 min each on 4 vCPUs (Intel Xeon 6975P-C).", "PBEsol+U relaxation (20 atoms, 36 k-points, spin-polarised, 8 steps): 32 s on 4 vCPUs (AMD EPYC 9R45).", "PBEsol+U single point with band energies, 4 runs (20 atoms, 150 k-points, spin-polarised): from 37 s (bands at 98 k-points) to 51 s (bands at 31 k-points) on 4 vCPUs, summing to 2.8 min.", "PBEsol+U DFPT permittivity and Born charges with their ground state (20 atoms, 96 k-points, 384-point k-mesh for the field's response in a reduced basis, spin-polarised): 2.8 min on one H100 GPU.", "phono3py and FourPhonon, phonon Boltzmann transport with three-phonon scattering and randomly sampled four-phonon processes, after a fit of force constants to given forces (20 atoms, 315 three-phonon q-points): 4.5 min on 16 vCPUs (AMD EPYC).", "Together these used 30 vCPU-hours and 3.4 min of an H100."]}}